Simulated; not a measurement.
{"material": "amorphous SiO₂/largely crystalline HfO₂ with an oxide layer of 50% Al and 50% Sc", "family": "dipole layers between amorphous silica and largely crystalline hafnia", "design": {"dopant": "Sc", "codopant": "Al", "share": 50}, "added_cations_1e14_per_cm2": {"Al": 3.63, "Sc": 3.63}, "method": "Learned potentials made this structure. NEP89 quenched the two films, and PET-MAD relaxed them, and then, with every mass set to 25 u, melted the middle of the stack at 5000 K, held it at 3200 K for 4.5 ps, cooled it to 1400 K in 9 ps and then to 100 K, and relaxed it. r²SCAN at 500 eV (PAW, Γ point, dipole correction) then relaxed it for up to 12 steps, towards 0.12 eV/Å. Atoms tagged 0 stayed where the potentials put them, and those tagged 2 moved as one body. The undoped stacks' and crystalline oxides' values were calculated beforehand in the DFT code, with the same PAW files. A threshold shift is the vacuum step of a blank, which is the same stack with a layer of HfO₂, less this stack's.", "check_against_measurements": "This method missed its check: for six elements, differences between mean shifts were 0.32 V off, where 0.25 was allowed and predicting no change gives 0.44. That supports a large change's direction, and not its size. The other quantities are unchecked. Measured with Al alone, in other stacks: +40 mV for each 10¹⁴/cm² (Suarez-Segovia et al., IEEE Electron Device Letters), and +0.12 V for 0.56 nm of its oxide (Zheng et al., IEEE Transactions on Electron Devices, 2022). Measured with Sc alone, in other stacks: −0.05 V for a whole film of its oxide, with fixed charge taken out (Adachi et al., ECS Transactions 11(4), 157, 2007).", "limits": "There is no silicon channel, gate metal or fixed charge, and the layer was put at the interface by hand. The potentials have no explicit long-range electrostatics. PET-MAD's energies favour large dipoles more than r²SCAN's do, so it probably exaggerates differences between layers. The slab's free faces can set its gap. The melt's height is fixed by an assumed volume for each oxide, which the added thickness mostly repeats.", "note": "This is one small glass. Its step scatters from glass to glass by 0.6 to 1.2 V, depending on the layer, so only the mean of many is a prediction. A state's shares are as the DFT code divides it among the atoms, and another division would give other shares.", "zero_of_the_shifts": "The blank only adds HfO₂ to HfO₂, which should shift nothing, yet its vacuum step lies 0.26 ± 0.05 V from that of the stack with no layer, for an unknown cause. So the zero of these shifts is unsure by about that much, and those from the blank were mostly more negative than the measured ones. This layer's mean shift is negative from the blank and positive from the stack with no layer, so the calculation doesn't show which way it moves a threshold.", "threshold_shift_of_all_cells_V": {"mean": -0.108, "standard_error": 0.071, "cells": 127, "mean_from_the_stack_with_no_layer": 0.156}, "r2SCAN": {"vacuum_step_hafnia_less_silica_eV": -2.18, "slab_gap_eV": 3.661, "highest_filled_state_shares": {"O": 0.94, "Si": 0.01, "Hf": 0.0, "Sc": 0.0, "Al": 0.05}, "lowest_empty_state_shares": {"O": 0.39, "Si": 0.0, "Hf": 0.6, "Sc": 0.0, "Al": 0.0}, "threshold_shift_V": 0.635, "largest_force_left_eV_per_angstrom": 0.078, "dopants": {"Al": {"effective_coordination_number": 3.87, "oxygen_bond_angstrom": 1.753, "share_of_its_oxygens_on_Si": 0.73, "share_of_its_oxygens_on_Hf": 0.27}, "Sc": {"effective_coordination_number": 5.63, "oxygen_bond_angstrom": 2.132, "share_of_its_oxygens_on_Si": 0.58, "share_of_its_oxygens_on_Hf": 0.53}}, "Si_O_Si_bridges": 39, "oxygens_on_one_Si": 18, "O_O_bonds": 0}, "structure_from_the_learned_potentials": {"cell_angstrom": [10.5, 10.5, 29.0], "elements": "O Si Si Si O O O Si O O O O O O O Si O O Si Si O O Si O O Si O O Si O Si O Si O Si O O O Si O O O O O Si Si O O O Si O O O O Si O O Si O O O O O Si O Si O Si Si Si O O O O O Hf O Hf O O Hf Hf Hf Hf Hf O O O Hf O O O O Hf O Hf O O O O O O O O O O O O O Hf O Hf Hf O Hf Hf O O O O Hf Hf O O O Hf O O Hf O Hf Hf Hf O O O Hf O O O O Hf O O O O O Sc O O O O O O Al O Sc Al Sc Al Sc Al O O", "tags": "11101010011010101100010010001110100001111110111101101010100001010011101011112111111121212122222122121222122212212221111121112221112222112212212111111111111111111111", "positions_angstrom": [[0.835, 9.482, 11.882], [7.693, 9.056, 10.501], [0.796, 7.922, 12.37], [6.634, 8.382, 7.68], [8.113, 9.909, 14.054], [3.826, 2.789, 8.995], [6.766, 9.588, 11.757], [9.465, 2.589, 8.448], [0.504, 2.255, 7.984], [8.722, 5.606, 12.899], [0.702, 7.071, 10.978], [0.215, 10.23, 7.942], [6.632, 7.678, 13.725], [9.564, 5.928, 6.261], [5.623, 10.016, 14.24], [0.152, 10.073, 6.306], [0.126, 3.592, 12.007], [5.656, 3.306, 11.295], [8.408, 1.641, 6.011], [4.251, 2.934, 7.456], [5.741, 6.997, 7.682], [2.682, 10.088, 14.948], [5.97, 5.375, 7.603], [7.142, 5.053, 6.54], [6.706, 5.653, 11.312], [5.689, 0.572, 6.274], [8.088, 7.968, 7.137], [10.138, 7.206, 8.571], [9.408, 2.65, 11.582], [1.939, 4.25, 13.876], [5.694, 4.681, 10.481], [8.391, 1.663, 7.646], [2.933, 4.099, 9.932], [6.766, 9.087, 9.123], [2.854, 0.858, 6.319], [1.548, 0.157, 5.647], [4.211, 0.313, 5.604], [0.933, 0.81, 10.151], [0.234, 6.12, 9.767], [8.437, 8.323, 16.078], [4.144, 5.169, 10.184], [8.242, 7.624, 10.987], [1.522, 5.015, 9.469], [4.683, 4.481, 7.156], [10.388, 0.01, 11.129], [1.658, 9.356, 15.92], [6.032, 4.691, 13.832], [9.171, 2.456, 10.016], [3.076, 2.492, 6.394], [9.135, 5.145, 14.389], [9.359, 5.406, 10.364], [6.43, 4.784, 9.039], [9.063, 9.937, 10.357], [9.149, 4.119, 8.052], [8.267, 6.063, 11.4], [2.651, 0.53, 7.929], [2.086, 7.384, 13.145], [9.586, 7.378, 7.038], [9.504, 0.503, 5.613], [8.792, 3.213, 5.613], [6.974, 1.133, 5.423], [2.566, 3.37, 11.318], [6.045, 9.573, 6.768], [5.29, 1.077, 14.704], [5.433, 1.809, 7.31], [8.686, 4.574, 6.558], [9.699, 1.113, 12.175], [6.751, 9.212, 13.337], [1.612, 3.253, 12.638], [1.196, 0.878, 8.563], [8.107, 2.967, 12.463], [10.424, 8.464, 6.14], [9.921, 0.36, 18.437], [5.476, 0.856, 16.324], [1.39, 2.673, 19.876], [8.62, 6.666, 17.279], [10.207, 1.327, 21.762], [3.191, 3.864, 19.476], [6.261, 8.461, 17.604], [2.11, 5.159, 16.589], [5.198, 1.584, 18.227], [10.216, 4.18, 19.438], [10.333, 9.174, 19.462], [6.521, 9.204, 19.477], [6.707, 5.106, 23.151], [1.431, 7.881, 19.895], [4.958, 9.058, 23.515], [7.096, 0.34, 18.391], [4.958, 7.69, 22.045], [4.695, 10.432, 19.248], [3.202, 3.856, 21.565], [6.706, 6.574, 21.756], [10.21, 3.855, 21.568], [10.206, 5.105, 23.153], [3.204, 1.326, 21.759], [8.519, 1.763, 17.967], [4.954, 3.809, 23.515], [1.459, 9.055, 23.517], [5.071, 6.456, 15.831], [10.206, 6.574, 21.76], [6.766, 2.972, 17.93], [1.458, 3.808, 23.527], [1.456, 0.998, 23.577], [8.456, 1.001, 23.576], [6.937, 5.916, 18.065], [8.453, 6.253, 23.574], [6.714, 3.854, 21.567], [4.958, 0.999, 23.569], [4.994, 7.924, 19.925], [4.957, 2.44, 22.044], [6.714, 9.103, 21.562], [1.332, 1.333, 18.157], [1.456, 7.69, 22.042], [1.455, 6.251, 23.574], [8.457, 7.692, 22.042], [1.424, 6.615, 17.813], [5.059, 2.752, 19.958], [8.509, 2.708, 19.861], [0.052, 5.707, 14.922], [1.577, 10.472, 19.773], [10.206, 10.352, 23.148], [3.076, 9.138, 19.4], [3.243, 7.542, 18.097], [2.01, 9.904, 17.473], [3.208, 6.575, 21.76], [6.709, 10.355, 23.147], [10.209, 9.104, 21.561], [8.393, 8.428, 19.811], [6.806, 4.323, 19.451], [10.23, 7.808, 17.978], [1.456, 2.442, 22.051], [8.458, 2.444, 22.049], [3.206, 10.351, 23.146], [8.462, 3.809, 23.526], [10.3, 2.848, 17.804], [1.595, 5.168, 19.335], [3.205, 5.104, 23.151], [6.71, 1.326, 21.757], [8.586, 5.256, 19.757], [4.958, 6.252, 23.577], [8.46, 9.058, 23.518], [5.074, 6.756, 17.724], [3.206, 9.103, 21.56], [1.708, 7.723, 15.994], [4.732, 5.089, 18.97], [8.286, 1.083, 16.089], [6.521, 1.921, 14.014], [7.103, 9.864, 16.287], [7.993, 5.799, 15.423], [10.002, 7.919, 13.355], [1.503, 1.963, 16.115], [0.163, 9.81, 15.474], [10.108, 5.318, 17.549], [1.521, 1.778, 13.248], [2.362, 1.282, 14.671], [3.289, 2.307, 18.124], [8.57, 1.649, 14.173], [9.459, 8.842, 14.697], [0.666, 3.868, 15.983], [6.385, 3.35, 12.866], [2.072, 6.144, 14.625], [6.311, 6.165, 14.609], [9.32, 3.533, 14.787], [3.982, 1.866, 14.371]]}, "structure_after_r2SCAN": {"cell_angstrom": [10.5, 10.5, 29.0], "elements": "O Si Si Si O O O Si O O O O O O O Si O O Si Si O O Si O O Si O O Si O Si O Si O Si O O O Si O O O O O Si Si O O O Si O O O O Si O O Si O O O O O Si O Si O Si Si Si O O O O O Hf O Hf O O Hf Hf Hf Hf Hf O O O Hf O O O O Hf O Hf O O O O O O O O O O O O O Hf O Hf Hf O Hf Hf O O O O Hf Hf O O O Hf O O Hf O Hf Hf Hf O O O Hf O O O O Hf O O O O O Sc O O O O O O Al O Sc Al Sc Al Sc Al O O", "tags": "11101010011010101100010010001110100001111110111101101010100001010011101011112111111121212122222122121222122212212221111121112221112222112212212111111111111111111111", "positions_angstrom": [[0.893, 9.464, 11.831], [7.737, 9.053, 10.46], [0.886, 7.899, 12.297], [6.634, 8.382, 7.68], [8.258, 9.875, 13.982], [3.826, 2.789, 8.995], [6.837, 9.594, 11.726], [9.465, 2.589, 8.448], [0.504, 2.255, 7.984], [8.805, 5.605, 12.856], [0.768, 7.05, 10.919], [0.215, 10.23, 7.942], [6.814, 7.632, 13.652], [9.564, 5.928, 6.261], [5.784, 9.956, 14.224], [0.152, 10.073, 6.306], [0.219, 3.575, 11.964], [5.703, 3.3, 11.281], [8.408, 1.641, 6.011], [4.251, 2.934, 7.456], [5.741, 6.997, 7.682], [2.876, 10.059, 14.825], [5.97, 5.375, 7.603], [7.142, 5.053, 6.54], [6.751, 5.648, 11.311], [5.689, 0.572, 6.274], [8.088, 7.968, 7.137], [10.138, 7.206, 8.571], [9.484, 2.657, 11.547], [2.066, 4.171, 13.833], [5.722, 4.684, 10.486], [8.391, 1.663, 7.646], [2.972, 4.103, 9.894], [6.766, 9.087, 9.123], [2.854, 0.858, 6.319], [1.548, 0.157, 5.647], [4.211, 0.313, 5.604], [0.965, 0.826, 10.15], [0.269, 6.103, 9.723], [8.615, 8.327, 16.031], [4.172, 5.174, 10.195], [8.281, 7.615, 10.937], [1.56, 4.998, 9.426], [4.683, 4.481, 7.156], [10.432, -0.002, 11.106], [1.833, 9.339, 15.783], [6.181, 4.624, 13.846], [9.185, 2.439, 10.007], [3.076, 2.492, 6.394], [9.3, 5.141, 14.319], [9.406, 5.388, 10.342], [6.43, 4.784, 9.039], [9.109, 9.933, 10.334], [9.149, 4.119, 8.052], [8.316, 6.059, 11.366], [2.651, 0.53, 7.929], [2.21, 7.374, 13.027], [9.586, 7.378, 7.038], [9.504, 0.503, 5.613], [8.792, 3.213, 5.613], [6.974, 1.133, 5.423], [2.645, 3.354, 11.274], [6.045, 9.573, 6.768], [5.419, 1.036, 14.59], [5.433, 1.809, 7.31], [8.686, 4.574, 6.558], [9.761, 1.114, 12.155], [6.896, 9.169, 13.281], [1.702, 3.207, 12.576], [1.196, 0.878, 8.563], [8.197, 3.003, 12.419], [10.424, 8.464, 6.14], [10.114, 0.409, 18.303], [5.615, 0.888, 16.211], [1.586, 2.724, 19.716], [8.833, 6.668, 17.233], [10.416, 1.415, 21.591], [3.387, 3.906, 19.304], [6.377, 8.542, 17.446], [2.329, 5.154, 16.451], [5.403, 1.632, 18.09], [10.433, 4.22, 19.256], [10.55, 9.22, 19.288], [6.712, 9.255, 19.308], [6.916, 5.194, 22.98], [1.649, 7.944, 19.752], [5.167, 9.146, 23.344], [7.294, 0.402, 18.269], [5.167, 7.778, 21.874], [4.902, 10.488, 19.116], [3.411, 3.943, 21.394], [6.915, 6.662, 21.585], [10.419, 3.943, 21.397], [10.415, 5.192, 22.982], [3.413, 1.414, 21.588], [8.723, 1.808, 17.81], [5.163, 3.897, 23.344], [1.668, 9.142, 23.346], [5.233, 6.466, 15.702], [10.414, 6.662, 21.589], [6.971, 3.026, 17.767], [1.668, 3.896, 23.356], [1.665, 1.085, 23.406], [8.665, 1.089, 23.405], [7.088, 6.008, 17.962], [8.662, 6.34, 23.403], [6.922, 3.941, 21.396], [5.166, 1.087, 23.398], [5.188, 7.979, 19.771], [5.166, 2.528, 21.873], [6.923, 9.191, 21.391], [1.532, 1.364, 18.005], [1.665, 7.777, 21.871], [1.664, 6.339, 23.404], [8.666, 7.779, 21.872], [1.636, 6.633, 17.655], [5.273, 2.825, 19.797], [8.716, 2.784, 19.698], [0.239, 5.7, 14.787], [1.792, 10.532, 19.623], [10.416, 10.439, 22.977], [3.282, 9.194, 19.233], [3.428, 7.59, 17.946], [2.158, 9.892, 17.34], [3.417, 6.663, 21.589], [6.918, 10.443, 22.976], [10.418, 9.192, 21.39], [8.597, 8.468, 19.626], [6.993, 4.379, 19.271], [10.457, 7.822, 17.846], [1.665, 2.53, 21.88], [8.668, 2.532, 21.878], [3.415, 10.439, 22.976], [8.671, 3.897, 23.355], [10.51, 2.871, 17.635], [1.806, 5.211, 19.192], [3.414, 5.192, 22.98], [6.919, 1.414, 21.586], [8.807, 5.33, 19.499], [5.167, 6.339, 23.406], [8.669, 9.146, 23.347], [5.239, 6.806, 17.574], [3.415, 9.191, 21.389], [1.899, 7.709, 15.845], [4.911, 5.131, 18.802], [8.455, 1.082, 15.968], [6.661, 1.849, 13.902], [7.254, 9.875, 16.147], [8.182, 5.789, 15.382], [10.112, 7.875, 13.298], [1.706, 1.931, 15.979], [0.345, 9.795, 15.336], [10.344, 5.332, 17.381], [1.613, 1.718, 13.148], [2.519, 1.238, 14.53], [3.492, 2.338, 17.979], [8.707, 1.653, 14.072], [9.608, 8.825, 14.626], [0.882, 3.86, 15.815], [6.478, 3.317, 12.824], [2.265, 6.124, 14.486], [6.508, 6.127, 14.539], [9.492, 3.528, 14.705], [4.128, 1.817, 14.184]]}, "run_times": ["melt and quench of 2 cells with the learned potential PET-MAD, 64 runs (164 atoms): 2,060 to 5,225 s each on 4 vCPUs (AMD EPYC, Intel Xeon).", "r²SCAN relaxation, 128 runs (164 atoms): 98 to 963 s each on 16 vCPUs (AMD EPYC, Intel Xeon).", "HSE06 single point, 4 runs (164 atoms): 377 to 1,376 s each on 16 vCPUs (AMD EPYC, Intel Xeon)."]}